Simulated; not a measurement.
{"formula": "Mg6AuAl2", "space_group": "P-62m", "property": "optical response and colour of a metal", "method": {"name": "r²SCAN", "program": "dft", "known_error": "In our tests on 21 metals, its reflectance near 633 nm missed the measured one by 4 percentage points in the median, but by 19 to 28 in copper, TiN and AuAl₂, and in an earlier test by 38 in VN."}, "notes": ["The spectrum is that of independent particles, without local fields or spin–orbit coupling. The free electrons' damping isn't calculated, but taken as 0.1 eV. The transitions between bands are smeared by 0.1 eV, and their lifetimes, which would smooth peaks and dips, are left out.", "A reflectance is a flat surface's at normal incidence, and the colour is that of its mirror reflection in daylight. They and ε are means over polarisations. The film is free-standing and has that mean ε, and the sunlight is AM1.5G. The sphere is far smaller than the wavelength, and a value for a range is a mean over photon energy.", "The lowest plasmon is taken as the first energy at which ε₁ rises through zero with an ε₂ under 2, or under 5 if that zero is sharp. The strongest peak of energy loss can lie far higher. Over 8 eV ε₁ often grazes zero, so the plasmon can be many eV wide, and another zero could have counted. Its energy hasn't been tested against measurement."], "values": {"unscreened_plasma_energy_of_free_electrons_eV": 5.42, "least_unscreened_plasma_energy_over_polarisations_eV": 4.91, "polarisation_of_plasmon_and_onset": "along c", "lowest_plasmon_eV": 11.47, "interband_onset_eV": null, "reflectance_percent": {"450 nm": 82, "550 nm": 80, "633 nm": 80, "650 nm": 81}, "permittivity_at_633_nm": {"ε1": -27, "ε2": 24}, "interband_ε2": {"0.5 eV": 135, "0.75 eV": 73, "1 eV": 55, "1.25 eV": 52, "1.5 eV": 52, "2 eV": 23, "3 eV": 7.2, "5 eV": 1.5}, "plasmonic_quality_−ε1/ε2_at_633_nm": 1.1, "colour_CIELAB": {"L*": 92, "a*": 0, "b*": -1, "C*": 1}, "sunlight_absorbed_by_an_opaque_piece_percent": 20, "daylight_through_a_10_nm_film_percent": 15, "width_of_hyperbolic_range_eV": 0.0, "absorption_of_a_small_sphere_in_water_um2_per_um3": {"400 to 700 nm": 7.4, "700 to 1350 nm": 2.0}, "mean_interband_ε2_from_800_to_2500_nm": 66}, "structure": {"cell": {"a": 7.943, "c": 3.288}, "sites": [["Mg", "3f", 0.3748, 0, 0], ["Mg", "3g", 0.7249, 0, 0.5], ["Au", "1a", 0, 0, 0], ["Al", "2d", "1/3", "2/3", 0.5]], "relaxed_in": "r²SCAN", "starting_structure": "a calculated one from the Alexandria database"}, "ground_state": {"method": "r²SCAN", "program": "dft", "energy_above_hull_meV_per_atom": 34, "magnetic_order": "none"}, "notes_on_the_results": {"notes": ["The free electrons' plasma energy is 5.42 eV (4.9 across c and 6.3 along c). The plasmon is given for light polarised along c, where the crystal conducts best. With the transitions between bands, the lowest plasmon lies at 11.47 eV, where that polarisation's ε₁ rises through zero and ε₂, with the free electrons' part, is 0.39.", "For light polarised along c, the ε₂ of the transitions between bands is already over 1 at 0.3 eV, the lowest energy that is looked at, so no onset is given. A clear window, in which it stays under 1 just above the plasmon, is looked for only where the plasmon lies under 5 eV.", "At 633 nm, depending on the polarisation, it reflects 78% across c and 85% along c, a contrast of 8 points by the unrounded values.", "The absorption of a small sphere of it in water has no strong, clear peak between 0.5 and 5 eV, but rises to 225 μm² per μm³ by 5 eV. The sphere's plasmon needs ε₁ near −3.5 and a small ε₂.", "From 1.07 eV to 1.29 eV, ε₁ is negative for one polarisation and positive for another. But to count as hyperbolic it has to be larger in size than ε₂ in both, and no such range is 0.05 eV wide. Within that stretch it comes nearest at 1.16 eV, where ε is 3.3 + 53i across c and −79 + 57i along c."]}, "run_times": {"this_property": ["r²SCAN single point with independent-particle optics (9 atoms, 468 k-points, 99 bands, k·p interpolation between the k-points): 70 s on 4 vCPUs (AMD EPYC)."]}}